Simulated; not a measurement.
{"title": "The resistivity that dilute F adds to IrAl", "method": "Plane-wave PAW DFT in our DFT code, at 570 eV with a Fermi–Dirac smearing of 0.1 eV. In a small cell of 64 sites, r²SCAN relaxed each defect from one or more shaken starts with no symmetry, and the lowest end was searched for lower electronic and magnetic states in each functional but LAK, which is run without spin, and only where r²SCAN finds no moment. A moment that gains under 0.01 eV is dropped. That form, and up to two within 0.2 eV of it, were then relaxed with their symmetry held in a large cell of 216 sites at the crystal's own lattice, which chose between them. The resistivity is that of a lone defect in the infinite metal, to all orders in the large cell's self-consistent potential (on 3×3×3 k-points), and is averaged over its equivalent sites and orientations. One at.% is one defect for each 100 of the crystal's atoms. PBEsol, RPBE and LAK take the same structure, scaled to their own volume of the crystal. It's the cold, dilute limit, with no phonons, clusters or Kondo effect, and with no spin–orbit coupling unless that is named.", "our tests": "In our r²SCAN tests on about ten symmetric defects in six good metals, a denser mesh or a smearing of 0.04 eV changed the resistivity by at most 2%, and a cell of half the size by at most 4% (or 5% for one very weak scatterer). On 28 impurities' places, about twice as many fresh starts of the same kinds found nothing lower by more than about 0.01 eV, but other kinds of start often did. The functionals' spread is no bound on the error. Every guest between the sites also had a separate search, which began with it in a host atom's place. That found a lower form for about one in twelve, all in compounds, and their records give that form or tell of it. About half of all the guests between the sites also had a wider search in VASP, which led to a form lower than ours for about 4% of them, so some of the rest probably have one too. Where H, B, C, N, O, F, P, S, Cl or Ar stands for a host atom, it was also searched from farther off that site. That found a lower form or pair at about one site in five, as their records say. Other guests had that search only in a few roomy hosts. About 600 of the searched sites also had a wider search in VASP, which led to a still lower form or pair at about 4% of them, so some of the rest probably have one too.", "lab check": "This method passed its lab check on elemental metals. The main method differed from the measured residual resistivities of 67 solutes and vacancies, in 12 elemental metals, by 30% on average, where our limit for passing is 35%. The 6 vacancies were off by a factor of 1.6 on average (5 too high), and the 12 solutes in cobalt by a factor of 1.6 on average (11 too low). The worst was a magnetic solute, too low by a factor of 4.9 in r²SCAN, but within a quarter in three other functionals. The main method differed from 6 less certain values, among them Ru's only two, by a factor of 2.3 on average. We found no measurement for Rh, Ir or a compound.", "host": {"formula": "IrAl", "structure": "CsCl type", "space group": "Pm-3m (221)", "a, b and c in r²SCAN, Å": [2.994, 2.994, 2.994]}, "defects": [{"defect": "F between the sites", "the added resistivity in the dilute limit, in µΩ·cm per at.%, as a mean over directions": {"r²SCAN": 14.6, "PBEsol": 13.0, "RPBE": 12.9, "LAK": 17.9}, "the methods' range, as % of their mean": 34, "that resistivity from the small cell, in r²SCAN": {"relaxed": 9.31, "relaxed, with spin–orbit coupling": 12.0}, "the relaxed defect, in r²SCAN": {"nearest atoms' distances from it, Å (and those of their sites in the perfect crystal)": ["2 Al at 1.78 (1.55)"], "largest move of a host atom, Å": 0.38, "swelling of the crystal at a fixed number of sites, Å³, from the stress": 15.1, "Bader charge, e": -0.99, "host atoms' median Bader charges, e": {"Ir": -2.32, "Al": 2.33}}, "search": {"starts": 5, "of which ended in this form": 5}, "doubts": ["Some of these results are doubtful; see the notes after them."], "notes_on_the_results": {"doubts": ["The small cell's value is 36% lower, so the large one's may not have converged.", "Its r²SCAN energy of formation is about 0.3 eV lower than in the small cell, and so may not have converged.", "Spin–orbit coupling, which these values lack, raises the small cell's by 29%."]}}, {"defect": "F on the Ir site", "the added resistivity in the dilute limit, in µΩ·cm per at.%, as a mean over directions": {"r²SCAN": 24.6, "PBEsol": 23.2, "RPBE": 21.0, "LAK": 30.1}, "the methods' range, as % of their mean": 37, "that resistivity from the small cell, in r²SCAN": {"relaxed": 37.5, "with the host's atoms left on their sites": 79.7, "relaxed, with spin–orbit coupling": 45.6}, "the relaxed defect, in r²SCAN": {"nearest atoms' distances from it, Å (and those of their sites in the perfect crystal)": ["2 Al at 2.00 (2.19)"], "largest move of a host atom, Å": 0.18, "distance from the site's middle, Å": 0.52, "swelling of the crystal at a fixed number of sites, Å³, from the stress": -1.7, "Bader charge, e": -1.01, "host atoms' median Bader charges, e": {"Ir": -2.32, "Al": 2.33}}, "search": {"starts": 6, "of which ended in this form": 6}, "doubts": ["Some of these results are doubtful; see the notes after them."], "notes_on_the_results": {"doubts": ["The small cell's value is 52% higher, so the large one's may not have converged.", "Its r²SCAN energy of formation is about 0.4 eV lower than in the small cell, and so may not have converged.", "Spin–orbit coupling, which these values lack, raises the small cell's by 22%."]}}, {"defect": "F on the Al site", "the added resistivity in the dilute limit, in µΩ·cm per at.%, as a mean over directions": {"r²SCAN": 13.0, "PBEsol": 11.6, "RPBE": 10.8, "LAK": 15.2}, "the methods' range, as % of their mean": 35, "that resistivity from the small cell, in r²SCAN": {"relaxed": 20.7, "with the host's atoms left on their sites": 27.4, "relaxed, with spin–orbit coupling": 24.2}, "the relaxed defect, in r²SCAN": {"nearest atoms' distances from it, Å (and those of their sites in the perfect crystal)": ["8 Ir at 2.67 (2.59)", "6 Al at 2.93 (2.99)"], "largest move of a host atom, Å": 0.08, "swelling of the crystal at a fixed number of sites, Å³, from the stress": -2.6, "Bader charge, e": -0.74, "host atoms' median Bader charges, e": {"Ir": -2.31, "Al": 2.33}}, "search": {"starts": 6, "of which ended in this form": 6}, "doubts": ["Some of these results are doubtful; see the notes after them."], "notes_on_the_results": {"doubts": ["The small cell's value is 59% higher, so the large one's may not have converged.", "Its r²SCAN energy of formation is about 0.4 eV lower than in the small cell, and so may not have converged.", "Spin–orbit coupling, which these values lack, raises the small cell's by 17%."]}}], "where it sits": {"about": "Each place's energy over the lowest one's, in eV, with any host atom that it replaces returned to the crystal. Vibrations are left out, and this doesn't say how much dissolves. The energies depend on the host's chemical potentials, and are given at the two outer bounds, where one of its own point defects costs nothing. A compound that forms a second phase first can stop an eV or more short of either. A functional is left out if those defects lack it, or if in it they would form by themselves. A place that is lowest at both bounds is lowest at any composition, and otherwise these don't settle it.", "at the bound that is rich in Ir": {"between the sites": {"PBEsol": 3.27}, "on the Ir site": {"PBEsol": 0.0}, "on the Al site": {"PBEsol": 1.32}}, "at the bound that is rich in Al": {"between the sites": {"PBEsol": 3.44}, "on the Ir site": {"PBEsol": 0.0}, "on the Al site": {"PBEsol": 1.66}}, "halfway between those": {"between the sites": {"PBEsol": 3.36}, "on the Ir site": {"PBEsol": 0.0}, "on the Al site": {"PBEsol": 1.49}}}, "series": ["The resistivity of F between the sites in conductors for wiring", "The resistivity of foreign atoms between the sites of IrAl", "The resistivity of F in place of an atom in conductors for wiring", "The resistivity of foreign atoms on the Ir site of IrAl", "The resistivity of foreign atoms on the Al site of IrAl"], "structures, in r²SCAN": {"crystal": {"primitive vectors, Å": [[2.9939, 0.0, 0.0], [0.0, 2.9939, 0.0], [0.0, 0.0, 2.9939]], "atoms, Å": ["Ir 0 0 0", "Al 1.497 1.497 1.497"], "supercell, in primitive vectors": [[3, 3, 3], [-3, 3, -3], [-3, -3, 3]]}, "F between the sites": {"place in the crystal, Å": [0.0, 1.088, 1.497], "nearest atoms, from there": ["F 0 0 0", "Al -1.702 0.52 0", "Al 1.702 0.52 0", "Ir 0 -1.316 -1.796", "Ir 0 -1.316 1.796", "Ir 0 2.067 -1.591", "Ir 0 2.067 1.591", "Al 1.433 -2.599 0", "Al -1.433 -2.599 0", "Al -1.445 0.41 2.998", "Al 1.445 0.41 2.998", "Al 1.445 0.41 -2.998", "Al -1.445 0.41 -2.998", "Ir 2.962 -1.098 -1.506", "Ir 2.962 -1.098 1.506", "Ir -2.962 -1.098 -1.506", "Ir -2.962 -1.098 1.506", "Al -1.472 3.435 0", "Al 1.472 3.435 0", "Ir 3.001 1.936 -1.524", "Ir -3.001 1.936 -1.524", "Ir -3.001 1.936 1.524", "Ir 3.001 1.936 1.524", "Al 1.521 -2.656 3.07", "Al 1.521 -2.656 -3.07", "Al -1.521 -2.656 3.07", "Al -1.521 -2.656 -3.07"]}, "F on the Ir site": {"place in the crystal, Å": [0.0, 0.0, 0.0], "nearest atoms, from there": ["F 0.371 0.371 0", "Al 1.388 1.388 1.396", "Al 1.388 1.388 -1.396", "Al -1.42 -1.42 -1.425", "Al -1.42 -1.42 1.425", "Al 1.445 -1.452 -1.435", "Al -1.452 1.445 1.435", "Al 1.445 -1.452 1.435", "Al -1.452 1.445 -1.435", "Ir -3.028 0 0", "Ir 0 -3.028 0", "Ir -0.017 -0.017 3.058", "Ir -0.017 -0.017 -3.058", "Ir 3.146 -0.056 0", "Ir -0.056 3.146 0", "Ir 2.957 2.957 0", "Ir -0.004 2.983 -2.981", "Ir 2.983 -0.004 2.981", "Ir 2.983 -0.004 -2.981", "Ir -0.004 2.983 2.981", "Ir -2.991 -2.991 0", "Ir -0.001 -2.996 2.995", "Ir -0.001 -2.996 -2.995", "Ir -2.996 -0.001 2.995", "Ir -2.996 -0.001 -2.995", "Ir 3.004 -3.006 0", "Ir -3.006 3.004 0"]}, "F on the Al site": {"place in the crystal, Å": [1.497, 1.497, 1.497], "nearest atoms, from there": ["F 0 0 0", "Ir 1.541 -1.541 -1.541", "Ir 1.541 1.541 -1.541", "Ir 1.541 -1.541 1.541", "Ir -1.541 -1.541 -1.541", "Ir -1.541 -1.541 1.541", "Ir -1.541 1.541 -1.541", "Ir -1.541 1.541 1.541", "Ir 1.541 1.541 1.541", "Al 2.926 0 0", "Al -2.926 0 0", "Al 0 0 2.926", "Al 0 0 -2.926", "Al 0 2.926 0", "Al 0 -2.926 0", "Al 0 2.983 -2.983", "Al 0 -2.983 2.983", "Al 0 -2.983 -2.983", "Al 2.983 2.983 0", "Al 2.983 -2.983 0", "Al 2.983 0 2.983", "Al 2.983 0 -2.983", "Al -2.983 0 2.983", "Al -2.983 2.983 0", "Al 0 2.983 2.983", "Al -2.983 -2.983 0", "Al -2.983 0 -2.983"]}}, "run_times": ["r²SCAN relaxation of the perfect crystal in our DFT code (2 atoms): 7 s on 8 vCPUs (AMD EPYC).", "r²SCAN relaxations from several starts, without symmetry, in our DFT code, 3 runs (64 to 65 atoms): 1,377 to 1,866 s each on 16 vCPUs (Intel Xeon 6975P-C, Intel Xeon Platinum 8488C).", "r²SCAN search for lower electronic states in our DFT code, 3 runs (64 to 65 atoms): 405 to 703 s each on 16 vCPUs (Intel Xeon).", "PBEsol stresses of the perfect crystal, for its volume, in our DFT code (2 atoms): 11 s on 8 vCPUs (AMD EPYC).", "PBEsol search for lower electronic states in our DFT code, 3 runs (64 to 65 atoms): 66 to 228 s each on 16 vCPUs (AMD EPYC, Intel Xeon, Intel Xeon 6975P-C).", "RPBE stresses of the perfect crystal, for its volume, in our DFT code (2 atoms): 11 s on 8 vCPUs (AMD EPYC).", "RPBE search for lower electronic states in our DFT code, 3 runs (64 to 65 atoms): 97 to 241 s each on 16 vCPUs (AMD EPYC, AMD EPYC 9755).", "r²SCAN relaxation in our DFT code, 3 runs (216 to 217 atoms): 167 to 882 s each on 16 vCPUs (AMD EPYC, Intel Xeon 6975P-C).", "r²SCAN residual resistivity in our DFT code, 8 runs (64 to 217 atoms): 39 to 1,006 s each on 16 vCPUs (AMD EPYC 9755, Intel Xeon, Intel Xeon 6975P-C).", "PBEsol residual resistivity in our DFT code, 3 runs (216 to 217 atoms): 342 to 747 s each on 16 vCPUs (Intel Xeon, Intel Xeon 6975P-C, Intel Xeon Platinum 8488C).", "RPBE residual resistivity in our DFT code, 3 runs (216 to 217 atoms): 170 to 939 s each on 16 vCPUs (AMD EPYC, Intel Xeon 6975P-C, Intel Xeon Platinum 8375C).", "LAK stresses of the perfect crystal, for its volume, in our DFT code (2 atoms): 12 s on 8 vCPUs (AMD EPYC).", "LAK residual resistivity in our DFT code, 2 runs (216 to 217 atoms): 413 to 438 s each on 16 vCPUs (AMD EPYC, Intel Xeon 6975P-C).", "r²SCAN+SOC residual resistivity in our DFT code, 3 runs (64 to 65 atoms): 198 to 474 s each on 16 vCPUs (AMD EPYC).", "r²SCAN single point on the perfect supercell in our DFT code, 2 runs (64 to 216 atoms): 9 to 33 s each on 16 vCPUs (AMD EPYC).", "PBEsol single point on the perfect supercell in our DFT code (216 atoms): 27 s on 16 vCPUs (AMD EPYC).", "RPBE single point on the perfect supercell in our DFT code (216 atoms): 32 s on 16 vCPUs (AMD EPYC).", "r²SCAN stresses of the perfect crystal, for its volume, in our DFT code (2 atoms): 9 s on 8 vCPUs (AMD EPYC).", "LAK residual resistivity in our DFT code, in which at least one calculation stopped for want of memory: 382 s on 16 vCPUs (Intel Xeon 6975P-C).", "LAK residual resistivity in our DFT code (216 atoms): 39 s on one H100."]}